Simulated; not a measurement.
{"material": "Zr₂Si on diamond(110)", "family": "contacts to diamond", "design": {"semiconductor": "diamond", "face": "(110)", "contact": "Zr2Si", "termination": null}, "name": "Zr₂Si on diamond(110)", "semiconductor": "diamond", "semiconductor_face": "(110)", "contact": "Zr2Si", "contact_structure": "relaxed from COD 2310931", "contact_space_group": "I4/mcm", "spin": "none, so any magnetic order is left out", "terminating_element": null, "segregated_element": null, "method": "Periodic cells of alternating semiconductor and contact, each with two interfaces and its own orientation of the contact, which takes the strain. The learned potential PET-MAD chose each cell's endings and arrangement. Our DFT code then relaxed all but the semiconductor's middle in r²SCAN (PAW, 480 eV). A barrier joins r²SCAN's Fermi level to the bulk's HSE06 band edges through the electrostatic potential in that middle, with spin–orbit coupling in the valence edge. It and the interface energy are means of the cell's two interfaces. The interface energy is against the bulk semiconductor and the strained contact, whose strain energy is the learned potential's, at the chemical potentials given, which are in the middle of any range that is left free, and against the pure element for any added atoms. That with no reservoir has each cell at the potentials that favour it least, of those that the two crystals allow. A relaxation has settled once its forces are under 0.12 eV/Å and the next step promises under 0.03 eV, or once they are under 0.35 eV/Å and two steps have gained under 0.03 eV.", "check_against_measurements": {"summary": "This method failed its comparison with measurements on such contacts. Against published hole barriers of 38 contacts on bare or terminated diamond, it was 0.62 eV off (root mean square), and 0.31 eV too high on average. The difference between two contacts or terminations was 0.66 eV off, which ties with the 0.67 eV of predicting none. Compounds and interface energies are unchecked. That comparison came before terminated faces were made to keep their order, and a rerun of most of those cases was no better. The calculated gap is 5.30 eV, against a measured 5.47 (as quoted by Baumann and Nemanich, Journal of Applied Physics 83, 2072, 1998). So these values are this method's, and aren't known to be a real contact's.", "properties": {}}, "notes": ["with one cell, the barrier is that of the arrangement found, and another search could give a different one", "every interface is clean and at 0 K; the search lets the outer 3 to 4 Å of each crystal mix, which for a reactive metal can take up most or all of the contact, as that may be only 11 Å thick", "the search is short and can miss the lowest arrangement, and the barriers have no image lowering or band bending", "the k-mesh is shifted to leave out the zone's centre, so states at a band's very edge aren't sampled; a negative barrier means that the Fermi level lies in the band, and its size is rough", "VASP supplied the band edges' small steps from the k-mesh to the true extrema, and the spin–orbit shift"], "electron_barrier_eV": 4.32, "hole_barrier_eV": 0.97, "hse06_band_gap_eV": 5.3, "interface_energy_J_per_m2": 3.4, "interface_energy_with_no_reservoir_J_per_m2": 3.4, "values_are": "means over the cells", "cells_without_a_result": 0, "barrier_standard_error_eV": 0.14, "barrier_standard_error_is": "from the 0.14 eV by which such a contact's cells usually scatter", "chemical_potentials_against_the_elements_eV": {"C": 0.0, "Zr": -0.63, "Si": -1.25}, "cells": [{"contact_face": "(310)", "contact_strains_percent": [1.9, -4.9], "area_angstrom2": 53.8, "formula": "C195Si12Zr24", "electron_barrier_eV": 4.32, "hole_barrier_eV": 0.97, "interface_energy_J_per_m2": 3.4, "rough_electron_barriers_at_the_semiconductors_upper_and_lower_faces_from_the_field_in_its_middle_eV": [4.26, 4.38], "k_mesh": [6, 4, 1], "largest_force_eV_per_angstrom": 0.225, "relaxation_settled": true, "thickest_mixed_layer_angstrom": 0.0, "contact_atoms": 36, "contact_atoms_over_3.6_angstrom_from_the_semiconductors": 21, "structure_from_the_learned_potential": {"lattice_angstrom": [[-5.035, 0.0, 0.0], [-2.518, -10.682, 0.0], [-2.52, -3.685, 33.251]], "species": ["Zr", "Zr", "Si", "Si", "Zr", "Zr", "Zr", "Zr", "Si", "Si", "Zr", "Zr", "C", "C", "C", "C", "C", "C", "C", "C", "C", "C", "C", "C", "C", "C", "C", "C", "C", "C", "C", "C", "C", "C", "C", "C", "C", "C", "C", "C", "C", "C", "C", "C", "C", "C", "C", "C", "C", "C", "C", "C", "C", "C", "C", "C", "C", "C", "C", "C", "C", "C", "C", "C", "C", "C", "C", "C", "C", "C", "C", "C", "C", "C", "C", "C", "C", "C", "C", "C", "C", "C", "C", "C", "C", "C", "C", "C", "C", "C", "C", "C", "C", "C", "C", "C", "C", "C", "C", "C", "C", "C", "C", "C", "C", "C", "C", "C", "C", "C", "C", "C", "C", "C", "C", "C", "C", "C", "C", "C", "C", "C", "C", "C", "C", "C", "C", "C", "C", "C", "C", "C", "C", "C", "C", "C", "C", "C", "C", "C", "C", "C", "C", "C", "C", "C", "C", "C", "C", "C", "C", "C", "C", "C", "C", "C", "C", "C", "C", "C", "C", "C", "C", "C", "C", "C", "C", "C", "C", "C", "C", "C", "C", "C", "C", "C", "C", "C", "C", "C", "C", "C", "C", "C", "C", "C", "C", "C", "C", "C", "C", "C", "C", "C", "C", "C", "C", "C", "C", "C", "C", "C", "C", "C", "C", "C", "C", "Zr", "Zr", "Si", "Si", "Zr", "Zr", "Zr", "Zr", "Si", "Si", "Zr", "Zr", "Zr", "Zr", "Si", "Si", "Zr", "Zr", "Zr", "Zr", "Si", "Si", "Zr", "Zr"], "cartesian_positions_angstrom": [[-3.774, -7.75, -13.729], [-1.255, -0.728, -13.733], [-2.535, -3.211, -13.464], [-5.007, -3.21, -13.463], [-6.292, -5.767, -13.203], [-6.293, -9.264, -12.976], [-3.772, -1.332, -11.53], [-3.771, -4.847, -11.476], [-5.016, -7.382, -11.262], [-2.536, -7.381, -11.262], [-3.771, -10.31, -11.12], [-1.255, -3.247, -11.08], [-6.291, -5.821, -10.949], [-6.289, -9.582, -10.854], [-1.254, -5.294, -9.501], [-6.294, -8.954, -9.483], [-5.026, -8.061, -9.446], [-2.527, -8.063, -9.446], [-2.537, -4.448, -9.418], [-5.008, -4.446, -9.417], [-5.036, -0.929, -9.414], [-2.514, -0.929, -9.413], [-1.258, -1.744, -9.393], [-3.777, -8.91, -9.372], [-3.775, -1.742, -9.358], [-3.773, -5.29, -9.347], [-6.294, -6.248, -8.219], [-5.037, -7.12, -8.217], [-2.513, -7.123, -8.218], [-6.289, -9.82, -8.193], [-3.773, -6.252, -8.196], [-5.029, -3.547, -8.177], [-3.775, -2.68, -8.18], [-2.519, -3.549, -8.177], [-2.514, -10.671, -8.175], [-5.031, -10.675, -8.174], [-1.256, -2.683, -8.16], [-3.774, -9.794, -8.155], [-6.295, -5.336, -6.952], [-6.296, -8.898, -6.946], [-2.516, -8.006, -6.93], [-5.04, -8.008, -6.934], [-5.033, -4.45, -6.92], [-2.524, -4.453, -6.92], [-5.034, -0.893, -6.918], [-3.78, -5.351, -6.924], [-3.778, -8.897, -6.917], [-2.521, -0.892, -6.913], [-1.262, -1.779, -6.915], [-3.776, -1.781, -6.92], [-6.294, -6.226, -5.679], [-6.297, -9.778, -5.671], [-2.516, -10.673, -5.667], [-2.514, -7.113, -5.671], [-5.036, -7.112, -5.677], [-3.774, -6.226, -5.663], [-2.52, -3.554, -5.664], [-5.037, -3.556, -5.658], [-3.777, -9.778, -5.657], [-5.041, -10.669, -5.666], [-1.261, -2.663, -5.656], [-3.778, -2.662, -5.663], [-1.258, -5.339, -4.412], [-5.031, -0.886, -4.409], [-6.294, -8.895, -4.408], [-2.515, -8.008, -4.412], [-5.036, -8.007, -4.416], [-2.514, -4.451, -4.413], [-2.522, -0.889, -4.411], [-1.257, -1.771, -4.399], [-5.035, -4.454, -4.406], [-3.776, -8.894, -4.397], [-3.774, -5.335, -4.401], [-3.778, -1.78, -4.402], [0.0, 0.0, -3.147], [-1.259, -2.67, -3.147], [-2.518, -7.121, -3.147], [-3.777, -9.792, -3.147], [-2.518, 0.0, -3.147], [-3.777, -2.67, -3.147], [-5.036, -7.121, -3.147], [-6.294, -9.792, -3.147], [-5.036, -3.561, -3.147], [-6.294, -6.231, -3.147], [-2.518, -3.561, -3.147], [-3.777, -6.231, -3.147], [-6.294, -8.902, -1.888], [-5.036, -0.89, -1.888], [-1.259, -5.341, -1.888], [-2.518, -8.011, -1.888], [-3.777, -8.902, -1.888], [-2.518, -0.89, -1.888], [-3.777, -5.341, -1.888], [-5.036, -8.011, -1.888], [-3.777, -1.78, -1.888], [-5.036, -4.451, -1.888], [-1.259, -1.78, -1.888], [-2.518, -4.451, -1.888], [-5.036, -7.121, -0.629], [-6.294, -9.792, -0.629], [-5.036, -3.561, -0.629], [-6.294, -6.231, -0.629], [-2.518, -7.121, -0.629], [-3.777, -9.792, -0.629], [-2.518, -3.561, -0.629], [-3.777, -6.231, -0.629], [-2.518, 0.0, -0.629], [-3.777, -2.67, -0.629], [0.0, 0.0, -0.629], [-1.259, -2.67, -0.629], [-3.777, -5.341, 0.629], [-5.036, -8.011, 0.629], [-3.777, -1.78, 0.629], [-5.036, -4.451, 0.629], [-6.294, -5.341, 0.629], [-2.518, -8.011, 0.629], [-1.259, -1.78, 0.629], [-2.518, -4.451, 0.629], [-3.777, -8.902, 0.629], [-2.518, -0.89, 0.629], [-6.294, -8.902, 0.629], [-5.036, -0.89, 0.629], [-2.518, -3.561, 1.888], [-3.777, -6.231, 1.888], [-2.518, 0.0, 1.888], [-3.777, -2.67, 1.888], [-5.036, -3.561, 1.888], [-6.294, -6.231, 1.888], [0.0, 0.0, 1.888], [-1.259, -2.67, 1.888], [-2.518, -7.121, 1.888], [-3.777, -9.792, 1.888], [-5.036, -7.121, 1.888], [-6.294, -9.792, 1.888], [-1.259, -1.78, 3.147], [-2.518, -4.451, 3.147], [-3.777, -8.902, 3.147], [-2.518, -0.89, 3.147], [-3.777, -1.78, 3.147], [-5.036, -4.451, 3.147], [-6.294, -8.902, 3.147], [-5.036, -0.89, 3.147], [-1.259, -5.341, 3.147], [-2.518, -8.011, 3.147], [-3.777, -5.341, 3.147], [-5.036, -8.011, 3.147], [-2.517, -3.552, 4.403], [-5.036, -7.122, 4.404], [-2.519, -7.119, 4.407], [-6.296, -9.792, 4.411], [-1.26, -2.663, 4.411], [-3.779, -6.23, 4.405], [-5.038, -3.552, 4.403], [-6.294, -6.232, 4.406], [-5.038, -10.678, 4.413], [-2.516, -10.681, 4.409], [-3.775, -9.794, 4.404], [-3.778, -2.67, 4.408], [-2.518, -4.444, 5.657], [-5.034, -8.014, 5.666], [-3.777, -5.339, 5.663], [-1.264, -1.778, 5.675], [-6.299, -8.899, 5.671], [-2.519, -8.007, 5.67], [-5.036, -4.444, 5.661], [-5.036, -0.892, 5.672], [-3.772, -8.906, 5.658], [-6.295, -5.335, 5.656], [-2.522, -0.889, 5.673], [-3.777, -1.779, 5.676], [-3.775, -6.234, 6.915], [-5.037, -7.121, 6.925], [-6.292, -6.226, 6.908], [-1.259, -2.668, 6.925], [-2.52, -3.563, 6.927], [-3.778, -9.789, 6.914], [-2.512, -7.118, 6.928], [-5.035, -3.557, 6.927], [-5.035, 0.002, 6.934], [-3.777, -2.673, 6.935], [-6.294, -9.791, 6.943], [-5.037, -10.679, 6.936], [-3.777, -8.898, 8.156], [-3.778, -5.333, 8.168], [-2.512, -4.478, 8.175], [-5.041, -4.474, 8.168], [-5.042, -8.025, 8.184], [-1.256, -5.34, 8.184], [-2.512, -8.026, 8.181], [-1.256, -1.757, 8.196], [-6.295, -8.887, 8.203], [-2.52, -0.886, 8.213], [-5.032, -0.884, 8.212], [-3.777, -1.75, 8.236], [-3.776, -2.779, 9.337], [-1.255, -2.696, 9.356], [-3.777, -9.79, 9.366], [-6.294, -6.267, 9.372], [-3.778, -6.277, 9.389], [-5.039, -3.533, 9.417], [-2.51, -3.529, 9.422], [-5.032, -7.085, 9.427], [-2.522, -7.083, 9.425], [-5.026, -10.641, 9.455], [-2.525, -10.64, 9.453], [-6.293, -9.748, 9.496], [-6.291, -9.13, 10.874], [-3.773, -4.742, 11.077], [-3.773, -8.433, 11.132], [-2.516, -0.589, 11.303], [-5.032, -0.59, 11.303], [-1.256, -3.146, 11.488], [-6.292, -6.684, 11.546], [-6.292, -9.388, 13.0], [-3.774, -2.213, 13.128], [-5.053, -4.771, 13.454], [-2.496, -4.773, 13.454], [-3.776, -7.268, 13.726], [-1.256, -0.22, 13.773], [-1.259, -2.911, 15.196], [-6.293, -6.511, 15.289], [-2.518, -9.048, 15.53], [-5.03, -9.049, 15.531], [-3.776, -0.887, 15.847], [-3.776, -4.478, 15.969], [-3.776, -7.195, 17.283], [-1.258, -0.102, 17.377], [-2.522, -2.612, 17.726], [-5.027, -2.612, 17.726], [-1.259, -5.15, 17.96], [-6.294, -8.767, 18.052]]}, "structure_relaxed_in_r2scan": {"lattice_angstrom": [[-5.035, 0.0, 0.0], [-2.518, -10.682, 0.0], [-2.507, -3.923, 33.183]], "species": ["Zr", "Zr", "Si", "Si", "Zr", "Zr", "Zr", "Zr", "Si", "Si", "Zr", "Zr", "C", "C", "C", "C", "C", "C", "C", "C", "C", "C", "C", "C", "C", "C", "C", "C", "C", "C", "C", "C", "C", "C", "C", "C", "C", "C", "C", "C", "C", "C", "C", "C", "C", "C", "C", "C", "C", "C", "C", "C", "C", "C", "C", "C", "C", "C", "C", "C", "C", "C", "C", "C", "C", "C", "C", "C", "C", "C", "C", "C", "C", "C", "C", "C", "C", "C", "C", "C", "C", "C", "C", "C", "C", "C", "C", "C", "C", "C", "C", "C", "C", "C", "C", "C", "C", "C", "C", "C", "C", "C", "C", "C", "C", "C", "C", "C", "C", "C", "C", "C", "C", "C", "C", "C", "C", "C", "C", "C", "C", "C", "C", "C", "C", "C", "C", "C", "C", "C", "C", "C", "C", "C", "C", "C", "C", "C", "C", "C", "C", "C", "C", "C", "C", "C", "C", "C", "C", "C", "C", "C", "C", "C", "C", "C", "C", "C", "C", "C", "C", "C", "C", "C", "C", "C", "C", "C", "C", "C", "C", "C", "C", "C", "C", "C", "C", "C", "C", "C", "C", "C", "C", "C", "C", "C", "C", "C", "C", "C", "C", "C", "C", "C", "C", "C", "C", "C", "C", "C", "C", "C", "C", "C", "C", "C", "C", "Zr", "Zr", "Si", "Si", "Zr", "Zr", "Zr", "Zr", "Si", "Si", "Zr", "Zr", "Zr", "Zr", "Si", "Si", "Zr", "Zr", "Zr", "Zr", "Si", "Si", "Zr", "Zr"], "cartesian_positions_angstrom": [[-3.776, -7.646, -13.72], [-1.259, -0.648, -13.702], [-2.546, -3.139, -13.439], [-5.009, -3.139, -13.439], [-6.295, -5.673, -13.176], [-6.294, -9.213, -12.997], [-3.778, -1.177, -11.607], [-3.777, -4.8, -11.524], [-5.02, -7.327, -11.245], [-2.532, -7.329, -11.246], [-3.777, -10.2, -11.134], [-1.26, -3.14, -11.016], [-6.294, -5.813, -10.919], [-6.292, -9.628, -10.838], [-1.258, -5.305, -9.459], [-6.294, -8.93, -9.482], [-5.024, -8.059, -9.446], [-2.528, -8.059, -9.444], [-2.533, -4.457, -9.41], [-5.019, -4.456, -9.41], [-5.047, -0.95, -9.416], [-2.503, -0.951, -9.416], [-1.257, -1.773, -9.319], [-3.776, -8.909, -9.36], [-3.775, -1.738, -9.375], [-3.776, -5.297, -9.363], [-6.293, -6.253, -8.214], [-5.04, -7.132, -8.214], [-2.512, -7.13, -8.212], [-6.302, -9.81, -8.205], [-3.777, -6.264, -8.209], [-5.033, -3.553, -8.175], [-3.778, -2.687, -8.192], [-2.522, -3.552, -8.175], [-2.522, -10.673, -8.19], [-5.046, -10.671, -8.192], [-1.26, -2.686, -8.129], [-3.782, -9.803, -8.16], [-6.292, -5.347, -6.942], [-6.294, -8.908, -6.94], [-2.515, -8.02, -6.933], [-5.038, -8.02, -6.932], [-5.03, -4.461, -6.92], [-2.521, -4.464, -6.924], [-5.034, -0.896, -6.922], [-3.776, -5.354, -6.928], [-3.776, -8.907, -6.914], [-2.522, -0.894, -6.923], [-1.261, -1.782, -6.895], [-3.776, -1.78, -6.92], [-6.297, -6.239, -5.675], [-6.292, -9.794, -5.67], [-2.513, -10.683, -5.665], [-2.52, -7.127, -5.674], [-5.038, -7.126, -5.674], [-3.779, -6.239, -5.668], [-2.518, -3.567, -5.663], [-5.036, -3.565, -5.659], [-3.775, -9.796, -5.66], [-5.036, -10.684, -5.663], [-1.261, -2.674, -5.651], [-3.776, -2.678, -5.664], [-1.261, -5.342, -4.413], [-5.033, -0.891, -4.404], [-6.294, -8.901, -4.411], [-2.517, -8.013, -4.407], [-5.036, -8.012, -4.408], [-2.521, -4.455, -4.405], [-2.517, -0.893, -4.403], [-1.256, -1.782, -4.402], [-5.037, -4.456, -4.404], [-3.777, -8.903, -4.408], [-3.779, -5.344, -4.408], [-3.776, -1.782, -4.408], [0.0, 0.0, -3.147], [-1.259, -2.67, -3.147], [-2.518, -7.121, -3.147], [-3.777, -9.792, -3.147], [-2.518, 0.0, -3.147], [-3.777, -2.67, -3.147], [-5.036, -7.121, -3.147], [-6.294, -9.792, -3.147], [-5.036, -3.561, -3.147], [-6.294, -6.231, -3.147], [-2.518, -3.561, -3.147], [-3.777, -6.231, -3.147], [-6.294, -8.902, -1.888], [-5.036, -0.89, -1.888], [-1.259, -5.341, -1.888], [-2.518, -8.011, -1.888], [-3.777, -8.902, -1.888], [-2.518, -0.89, -1.888], [-3.777, -5.341, -1.888], [-5.036, -8.011, -1.888], [-3.777, -1.78, -1.888], [-5.036, -4.451, -1.888], [-1.259, -1.78, -1.888], [-2.518, -4.451, -1.888], [-5.036, -7.121, -0.629], [-6.294, -9.792, -0.629], [-5.036, -3.561, -0.629], [-6.294, -6.231, -0.629], [-2.518, -7.121, -0.629], [-3.777, -9.792, -0.629], [-2.518, -3.561, -0.629], [-3.777, -6.231, -0.629], [-2.518, 0.0, -0.629], [-3.777, -2.67, -0.629], [0.0, 0.0, -0.629], [-1.259, -2.67, -0.629], [-3.777, -5.341, 0.629], [-5.036, -8.011, 0.629], [-3.777, -1.78, 0.629], [-5.036, -4.451, 0.629], [-6.294, -5.341, 0.629], [-2.518, -8.011, 0.629], [-1.259, -1.78, 0.629], [-2.518, -4.451, 0.629], [-3.777, -8.902, 0.629], [-2.518, -0.89, 0.629], [-6.294, -8.902, 0.629], [-5.036, -0.89, 0.629], [-2.518, -3.561, 1.888], [-3.777, -6.231, 1.888], [-2.518, 0.0, 1.888], [-3.777, -2.67, 1.888], [-5.036, -3.561, 1.888], [-6.294, -6.231, 1.888], [0.0, 0.0, 1.888], [-1.259, -2.67, 1.888], [-2.518, -7.121, 1.888], [-3.777, -9.792, 1.888], [-5.036, -7.121, 1.888], [-6.294, -9.792, 1.888], [-1.259, -1.78, 3.147], [-2.518, -4.451, 3.147], [-3.777, -8.902, 3.147], [-2.518, -0.89, 3.147], [-3.777, -1.78, 3.147], [-5.036, -4.451, 3.147], [-6.294, -8.902, 3.147], [-5.036, -0.89, 3.147], [-1.259, -5.341, 3.147], [-2.518, -8.011, 3.147], [-3.777, -5.341, 3.147], [-5.036, -8.011, 3.147], [-2.516, -3.556, 4.404], [-5.034, -7.121, 4.405], [-2.518, -7.121, 4.405], [-6.295, -9.795, 4.408], [-1.259, -2.666, 4.409], [-3.776, -6.227, 4.403], [-5.037, -3.556, 4.404], [-6.294, -6.234, 4.406], [-5.037, -10.682, 4.408], [-2.518, -10.681, 4.407], [-3.778, -9.794, 4.402], [-3.777, -2.669, 4.41], [-2.514, -4.446, 5.661], [-5.038, -8.014, 5.665], [-3.777, -5.334, 5.652], [-1.258, -1.772, 5.669], [-6.296, -8.9, 5.666], [-2.517, -8.014, 5.665], [-5.04, -4.447, 5.66], [-5.033, -0.886, 5.672], [-3.778, -8.903, 5.657], [-6.295, -5.339, 5.664], [-2.518, -0.886, 5.673], [-3.776, -1.774, 5.674], [-3.779, -6.232, 6.893], [-5.04, -7.121, 6.926], [-6.296, -6.235, 6.922], [-1.259, -2.657, 6.927], [-2.512, -3.552, 6.926], [-3.776, -9.787, 6.911], [-2.517, -7.12, 6.926], [-5.042, -3.553, 6.926], [-5.034, 0.006, 6.932], [-3.777, -2.678, 6.928], [-6.293, -9.788, 6.934], [-5.035, -10.676, 6.934], [-3.775, -8.902, 8.167], [-3.778, -5.336, 8.129], [-2.519, -4.468, 8.17], [-5.036, -4.469, 8.17], [-5.036, -8.025, 8.199], [-1.26, -5.324, 8.203], [-2.516, -8.025, 8.199], [-1.257, -1.752, 8.205], [-6.293, -8.887, 8.202], [-2.518, -0.881, 8.209], [-5.032, -0.88, 8.209], [-3.775, -1.743, 8.223], [-3.775, -2.772, 9.304], [-1.257, -2.702, 9.366], [-3.775, -9.816, 9.354], [-6.296, -6.271, 9.388], [-3.778, -6.242, 9.316], [-5.026, -3.533, 9.425], [-2.523, -3.531, 9.427], [-5.022, -7.067, 9.426], [-2.533, -7.065, 9.426], [-5.029, -10.649, 9.451], [-2.521, -10.648, 9.451], [-6.292, -9.766, 9.482], [-6.293, -9.083, 10.845], [-3.762, -4.93, 11.035], [-3.772, -8.595, 11.154], [-2.514, -0.737, 11.258], [-5.026, -0.729, 11.26], [-1.246, -3.27, 11.509], [-6.286, -6.88, 11.623], [-6.285, -9.516, 12.994], [-3.768, -2.342, 13.132], [-5.054, -4.895, 13.44], [-2.476, -4.895, 13.442], [-3.768, -7.394, 13.701], [-1.25, -0.363, 13.739], [-1.247, -3.043, 15.16], [-6.285, -6.651, 15.272], [-2.507, -9.19, 15.511], [-5.027, -9.192, 15.514], [-3.768, -1.037, 15.81], [-3.765, -4.619, 15.947], [-3.768, -7.349, 17.242], [-1.247, -0.246, 17.339], [-2.512, -2.762, 17.673], [-5.02, -2.764, 17.675], [-1.248, -5.302, 17.921], [-6.284, -8.919, 18.032]]}}], "run_times": ["structure search with the learned potential PET-MAD, 3 runs (205 to 231 atoms): 930 to 1,405 s each on 16 vCPUs (AMD EPYC).", "r²SCAN relaxation in our DFT code (231 atoms): 706 s on 16 vCPUs (Intel Xeon).", "r²SCAN single point in our DFT code (231 atoms): 1,505 s on 16 vCPUs (Intel Xeon)."]}